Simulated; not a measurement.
{"formula": "Mg5Ag4Zn2", "space_group": "P-1", "property": "plasma frequency and Fermi velocity", "method": {"name": "r²SCAN", "program": "Our DFT code and BoltzTraP2 26.3.1", "known_error": "In our tests on 28 metals, its plasma frequencies missed the measured ones by 13% in the median and were mostly too high, most of all in the magnets Fe and FeSn, at 1.7 and 2.6 times the measured."}, "notes": ["BoltzTraP2 interpolated the bands from 4682 irreducible k-points. The sums over the Fermi surface are at 300 K, without spin–orbit coupling. The plasma frequency is Drude's, unscreened. All electrons are taken to have one mean free path λ, which isn't calculated. Correlations that make electrons heavier are left out.", "The remaining notes are on the crystal's structure and ground state.", "The crystal's structure is within 0.1 Å of space group C2/m."], "values": {"plasma_frequency_eV": 6.95, "rms_fermi_velocity_1e5_m_per_s": 11.3, "resistivity_times_mean_free_path_1e-16_ohm_m2": 12.2, "lowest_plasma_frequency_eV": 6.35, "highest_plasma_frequency_eV": 7.24, "resistivity_times_mean_free_path_along_best_axis_1e-16_ohm_m2": 11.0, "resistivity_times_mean_free_path_along_worst_axis_1e-16_ohm_m2": 14.2}, "structure": {"cell": {"a": 4.631, "b": 5.45, "c": 8.543, "alpha": 85.92, "beta": 89.86, "gamma": 65.24}, "sites": [["Mg", "1a", 0, 0, 0], ["Mg", "2i", 0.2865, 0.4284, 0.8946], ["Mg", "2i", 0.3561, 0.288, 0.5406], ["Ag", "2i", 0.1668, 0.6654, 0.2753], ["Ag", "2i", 0.4397, 0.1219, 0.1974], ["Zn", "2i", 0.0801, 0.8392, 0.6333]], "relaxed_in": "r²SCAN", "starting_structure": "a calculated one from the Alexandria database"}, "ground_state": {"method": "r²SCAN", "program": "our DFT code", "energy_above_hull_meV_per_atom": 71, "magnetic_order": "none"}, "repeats": [{"of": "a sum over the Fermi surface", "report": ["Fermi surface at 300 K, on the structure that our DFT code relaxed, by BoltzTraP2 on VASP's bands in r²SCAN without spin–orbit coupling.", "The plasma frequency is 7.25 eV at 12° from a, 7.23 at 9° from [1−11] and 6.35 at 23° from the normal to the ac plane, with a root mean square of 6.96. The root-mean-square velocity is 11.3 × 10⁵ m/s. On its own k-mesh and at 300 K, this sum has 0.26 states per eV and atom at the Fermi level.", "With one mean free path for all electrons, the resistivity times that path is 11.0 × 10⁻¹⁶ Ω m² along a, 11.9 at 17° from the normal to the ab plane and 14.2 at 21° from the normal to the ac plane, with a harmonic mean of 12.2.", "Each run chooses its own uniform k-mesh, which here has 9,360 points, so part of any difference from another run may be the mesh's."], "run_times": {"this_calculation": ["BoltzTraP2, band interpolation and Boltzmann transport, 3 runs (11 atoms, 6 bands): from 10 s (212 irreducible k-points) to 24 s (1,684 irreducible k-points) on 4 vCPUs (AMD EPYC), summing to 50 s.", "BoltzTraP2, band interpolation and Boltzmann transport (11 atoms, 6 bands, 4,682 irreducible k-points): 65 s on 32 vCPUs (AMD EPYC)."]}}], "notes_on_the_results": {"notes": ["The plasma frequency is 7.24 eV at 12° from a, 7.22 at 9° from [1−11] and 6.35 at 22° from the normal to the ac plane, with a root mean square of 6.95. On their own k-mesh, these sums have 0.26 states per eV and atom at the Fermi level.", "The resistivity times λ is 11.0 × 10⁻¹⁶ Ω m² along a, 11.9 at 17° from the normal to the ab plane and 14.2 at 21° from the normal to the ac plane, with a harmonic mean of 12.2."]}, "run_times": {"this_property": ["Our DFT code, r²SCAN single point with band energies, 12 runs (11 atoms, 252 k-points): from 22 s (bands at 212 k-points) to 34 s (bands at 936 k-points) on 16 vCPUs (AMD EPYC), summing to 5.1 min.", "BoltzTraP2, band interpolation and Boltzmann transport, 3 runs (11 atoms, 6 bands): from 11 s (212 irreducible k-points) to 14 s (1,684 irreducible k-points) on 4 vCPUs (AMD EPYC), summing to 37 s.", "BoltzTraP2, band interpolation and Boltzmann transport (11 atoms, 6 bands, 4,682 irreducible k-points): 72 s on 32 vCPUs (AMD EPYC).", "Together these used 2.0 vCPU-hours."]}}